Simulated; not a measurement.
{"formula": "LuCrO3", "space_group": "Pnma", "property": "infrared spectrum", "method": {"name": "r²SCAN+U (U = 1 eV on Cr), from the harmonic vibrations at Γ and the Born charges, with those charges from Berry phases, and with the electronic permittivity in HSE06", "program": "dft", "known_error": "In our tests of r²SCAN on 200 measured infrared and Raman lines of 41 crystals, half of the frequencies were within 1.6% and nine in ten within 7%, soft ones worst, but no intensity was compared with a measurement; none of those tests was on a magnet."}, "notes": ["In our tests HSE06's electronic permittivity was 5% below the measured one in MnO, and 7 to 25% below PBEsol+U's in four oxides.", "By symmetry, the optical modes are 7Ag + 5B1g + 7B2g + 5B3g, seen in Raman spectra alone; 9B1u + 7B2u + 9B3u, seen in infrared spectra alone; and 8Au, seen in neither.", "The lines are at their harmonic, transverse frequencies. Stability away from Γ wasn't calculated. Intensities are areas, averaged over directions and for a mole of the formula as it's written. A relative one has the largest as 100, and is null where symmetry forbids the line. Brackets give the direction of the field that is absorbed. Only the main shares of the kinetic energy are given.", "The remaining notes are on the crystal's structure and ground state.", "In our tests on oxides, the gap in r²SCAN with a U missed measured ones by 0.5 eV on average, and was about as often too wide as too narrow.", "r²SCAN+U can choose the wrong magnetic order, or give one to a crystal that really has none."], "caution": "Some of these results are doubtful; see the notes after them.", "structure": {"cell": {"a": 5.502, "b": 7.485, "c": 5.167}, "sites": [["Lu", "4c", 0.0716, 0.25, 0.479], ["Cr", "4a", 0, 0, 0], ["O", "4c", 0.4566, 0.25, 0.6185], ["O", "8d", 0.1952, 0.5597, 0.6893]], "relaxed_in": "r²SCAN+U (U = 1 eV on Cr)", "starting_structure": "a calculated one from the Materials Project"}, "values": {"infrared_active_lines": 25, "strongest_line_cm-1": 487, "its_intensity_km_per_mol": 596, "total_intensity_km_per_mol": 4239, "highest_polar_longitudinal_frequency_cm-1": 735, "lines": [{"frequency_cm-1": 79, "symmetry": "Au", "relative_intensity": null, "raman_active": false, "kinetic_energy": "Lu 83%"}, {"frequency_cm-1": 107, "symmetry": "B2g", "relative_intensity": null, "raman_active": true, "kinetic_energy": "Lu 97%"}, {"frequency_cm-1": 112, "symmetry": "Ag", "relative_intensity": null, "raman_active": true, "kinetic_energy": "Lu 98%"}, {"frequency_cm-1": 117, "symmetry": "B3u (∥ a)", "relative_intensity": 0, "raman_active": false, "kinetic_energy": "Lu 88%"}, {"frequency_cm-1": 118, "symmetry": "B3g", "relative_intensity": null, "raman_active": true, "kinetic_energy": "Lu 95%"}, {"frequency_cm-1": 130, "symmetry": "B1g", "relative_intensity": null, "raman_active": true, "kinetic_energy": "Lu 84%, O 16%"}, {"frequency_cm-1": 133, "symmetry": "B1u (∥ c)", "relative_intensity": 0, "raman_active": false, "kinetic_energy": "Lu 88%"}, {"frequency_cm-1": 135, "symmetry": "Ag", "relative_intensity": null, "raman_active": true, "kinetic_energy": "Lu 92%"}, {"frequency_cm-1": 162, "symmetry": "B2u (∥ b)", "relative_intensity": 33, "raman_active": false, "kinetic_energy": "O 49%, Lu 27%, Cr 24%"}, {"frequency_cm-1": 163, "symmetry": "B2g", "relative_intensity": null, "raman_active": true, "kinetic_energy": "Lu 99%"}, {"frequency_cm-1": 182, "symmetry": "Au", "relative_intensity": null, "raman_active": false, "kinetic_energy": "O 44%, Cr 41%"}, {"frequency_cm-1": 182, "symmetry": "B1u (∥ c)", "relative_intensity": 34, "raman_active": false, "kinetic_energy": "O 35%, Lu 33%, Cr 32%"}, {"frequency_cm-1": 207, "symmetry": "B2u (∥ b)", "relative_intensity": 1, "raman_active": false, "kinetic_energy": "Cr 70%, O 23%"}, {"frequency_cm-1": 211, "symmetry": "B3u (∥ a)", "relative_intensity": 21, "raman_active": false, "kinetic_energy": "Cr 41%, Lu 35%, O 24%"}, {"frequency_cm-1": 255, "symmetry": "Au", "relative_intensity": null, "raman_active": false, "kinetic_energy": "Cr 83%, O 17%"}, {"frequency_cm-1": 260, "symmetry": "B1g", "relative_intensity": null, "raman_active": true, "kinetic_energy": "O 89%"}, {"frequency_cm-1": 285, "symmetry": "Ag", "relative_intensity": null, "raman_active": true, "kinetic_energy": "O 92%"}, {"frequency_cm-1": 288, "symmetry": "B3u (∥ a)", "relative_intensity": 5, "raman_active": false, "kinetic_energy": "Cr 62%, O 38%"}, {"frequency_cm-1": 293, "symmetry": "Au", "relative_intensity": null, "raman_active": false, "kinetic_energy": "O 70%, Cr 30%"}, {"frequency_cm-1": 322, "symmetry": "B3g", "relative_intensity": null, "raman_active": true, "kinetic_energy": "O 96%"}, {"frequency_cm-1": 323, "symmetry": "B3u (∥ a)", "relative_intensity": 0, "raman_active": false, "kinetic_energy": "O 58%, Cr 34%"}, {"frequency_cm-1": 334, "symmetry": "B1u (∥ c)", "relative_intensity": 0, "raman_active": false, "kinetic_energy": "Cr 76%, O 18%"}, {"frequency_cm-1": 336, "symmetry": "B1u (∥ c)", "relative_intensity": 28, "raman_active": false, "kinetic_energy": "O 74%, Cr 25%"}, {"frequency_cm-1": 343, "symmetry": "B2g", "relative_intensity": null, "raman_active": true, "kinetic_energy": "O 99%"}, {"frequency_cm-1": 348, "symmetry": "B2u (∥ b)", "relative_intensity": 35, "raman_active": false, "kinetic_energy": "Cr 58%, O 41%"}, {"frequency_cm-1": 352, "symmetry": "Ag", "relative_intensity": null, "raman_active": true, "kinetic_energy": "O 99%"}, {"frequency_cm-1": 369, "symmetry": "B2u (∥ b)", "relative_intensity": 0, "raman_active": false, "kinetic_energy": "Cr 84%"}, {"frequency_cm-1": 374, "symmetry": "Au", "relative_intensity": null, "raman_active": false, "kinetic_energy": "Cr 93%"}, {"frequency_cm-1": 375, "symmetry": "B1u (∥ c)", "relative_intensity": 2, "raman_active": false, "kinetic_energy": "Cr 60%, O 35%"}, {"frequency_cm-1": 382, "symmetry": "B3u (∥ a)", "relative_intensity": 9, "raman_active": false, "kinetic_energy": "O 54%, Cr 42%"}, {"frequency_cm-1": 389, "symmetry": "B2g", "relative_intensity": null, "raman_active": true, "kinetic_energy": "O 99%"}, {"frequency_cm-1": 412, "symmetry": "B1g", "relative_intensity": null, "raman_active": true, "kinetic_energy": "O 96%"}, {"frequency_cm-1": 412, "symmetry": "B3u (∥ a)", "relative_intensity": 91, "raman_active": false, "kinetic_energy": "O 54%, Cr 45%"}, {"frequency_cm-1": 433, "symmetry": "B1u (∥ c)", "relative_intensity": 26, "raman_active": false, "kinetic_energy": "Cr 50%, O 48%", "motion": "stretches Cr–O"}, {"frequency_cm-1": 445, "symmetry": "Au", "relative_intensity": null, "raman_active": false, "kinetic_energy": "O 77%, Cr 22%"}, {"frequency_cm-1": 450, "symmetry": "Ag", "relative_intensity": null, "raman_active": true, "kinetic_energy": "O 98%"}, {"frequency_cm-1": 461, "symmetry": "B2u (∥ b)", "relative_intensity": 80, "raman_active": false, "kinetic_energy": "O 78%, Cr 21%"}, {"frequency_cm-1": 487, "symmetry": "B1u (∥ c)", "relative_intensity": 100, "raman_active": false, "kinetic_energy": "O 77%, Cr 22%", "motion": "stretches Cr–O"}, {"frequency_cm-1": 490, "symmetry": "B3g", "relative_intensity": null, "raman_active": true, "kinetic_energy": "O 100%"}, {"frequency_cm-1": 505, "symmetry": "B3u (∥ a)", "relative_intensity": 72, "raman_active": false, "kinetic_energy": "O 81%, Cr 19%", "motion": "stretches Cr–O"}, {"frequency_cm-1": 507, "symmetry": "Ag", "relative_intensity": null, "raman_active": true, "kinetic_energy": "O 100%"}, {"frequency_cm-1": 515, "symmetry": "B2g", "relative_intensity": null, "raman_active": true, "kinetic_energy": "O 99%"}, {"frequency_cm-1": 531, "symmetry": "B2u (∥ b)", "relative_intensity": 1, "raman_active": false, "kinetic_energy": "O 87%", "motion": "stretches Cr–O"}, {"frequency_cm-1": 536, "symmetry": "Au", "relative_intensity": null, "raman_active": false, "kinetic_energy": "O 83%, Cr 17%", "motion": "stretches Cr–O"}, {"frequency_cm-1": 548, "symmetry": "B1u (∥ c)", "relative_intensity": 0, "raman_active": false, "kinetic_energy": "O 98%"}, {"frequency_cm-1": 554, "symmetry": "B2u (∥ b)", "relative_intensity": 69, "raman_active": false, "kinetic_energy": "O 90%", "motion": "stretches Cr–O"}, {"frequency_cm-1": 555, "symmetry": "B3u (∥ a)", "relative_intensity": 42, "raman_active": false, "kinetic_energy": "O 93%", "motion": "stretches Cr–O"}, {"frequency_cm-1": 559, "symmetry": "Au", "relative_intensity": null, "raman_active": false, "kinetic_energy": "O 91%", "motion": "stretches Cr–O"}, {"frequency_cm-1": 561, "symmetry": "B2g", "relative_intensity": null, "raman_active": true, "kinetic_energy": "O 100%"}, {"frequency_cm-1": 564, "symmetry": "B1g", "relative_intensity": null, "raman_active": true, "kinetic_energy": "O 100%", "motion": "stretches Cr–O"}, {"frequency_cm-1": 565, "symmetry": "B3g", "relative_intensity": null, "raman_active": true, "kinetic_energy": "O 100%", "motion": "stretches Cr–O"}, {"frequency_cm-1": 576, "symmetry": "Ag", "relative_intensity": null, "raman_active": true, "kinetic_energy": "O 100%", "motion": "stretches Cr–O"}, {"frequency_cm-1": 578, "symmetry": "B3u (∥ a)", "relative_intensity": 15, "raman_active": false, "kinetic_energy": "O 78%, Cr 22%"}, {"frequency_cm-1": 581, "symmetry": "B1u (∥ c)", "relative_intensity": 42, "raman_active": false, "kinetic_energy": "O 95%", "motion": "stretches Cr–O"}, {"frequency_cm-1": 666, "symmetry": "B1g", "relative_intensity": null, "raman_active": true, "kinetic_energy": "O 99%", "motion": "stretches Cr–O"}, {"frequency_cm-1": 689, "symmetry": "B2g", "relative_intensity": null, "raman_active": true, "kinetic_energy": "O 100%", "motion": "stretches Cr–O"}, {"frequency_cm-1": 701, "symmetry": "B3g", "relative_intensity": null, "raman_active": true, "kinetic_energy": "O 100%", "motion": "stretches Cr–O"}]}, "ground_state": {"method": "r²SCAN+U", "program": "dft", "energy_above_hull_meV_per_atom": 0, "magnetic_order": "antiferromagnetic"}, "notes_on_the_results": {"notes": ["Only a few kinds of bond are examined in naming a mode's motion, so it may also stretch others. The measured lines, matched by symmetry and order, are from Weber et al. (arXiv:1112.3618; at 300 K).", "The second strongest line, at 412 cm⁻¹, is 91% as strong as the strongest, so a small error could make them change places.", "The Born charges, as means over directions and each element's atoms, are 3.81 for Lu, 3.37 for Cr and −2.40 for O. A line's dipole needn't follow from the mean Born charges, since their principal values run from −3.25 to −1.62 for O."]}, "run_times": {"this_property": ["r²SCAN+U finite-difference Γ-point phonons with their ground state (20 atoms, 54 k-points, spin-polarised): 4.7 min on 16 vCPUs (AMD EPYC).", "r²SCAN+U single point with Berry-phase polarisation (20 atoms, 60 k-points, spin-polarised): 30 s on 4 vCPUs (AMD EPYC).", "r²SCAN+U single point with Berry-phase polarisation, 17 runs (20 atoms, 60 k-points, spin-polarised): 16 to 26 s each on 16 vCPUs (AMD EPYC), summing to 6.3 min.", "HSE06 single point (20 atoms, 18 k-points, spin-polarised): 31 s on 16 vCPUs (AMD EPYC).", "HSE06 DFPT permittivity and Born charges with their ground state (20 atoms, 18 k-points, further k-points of its own for the field's response, spin-polarised): 8.2 min on 16 vCPUs (AMD EPYC).", "Together these used 5.3 vCPU-hours."]}}